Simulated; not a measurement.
{"material": "amorphous NbSmO₄ on Ge", "family": "amorphous insulators on silicon, germanium and other cubic channels", "design": {"channel": "Ge", "host": "Sm", "guest": "Nb", "share": 0.5, "nitrogen": 0}, "what": "one cell of amorphous NbSmO₄", "formula": "Nb16Sm16O64", "method": "Quenched from the melt with the learned potential PET-MAD, which also gave the vibrations, and relaxed with its cell in r²SCAN (our DFT code). The gap with vibrations is from one snapshot, so its difference from the gap at rest is noisy. A gap is at Γ. It passes over one filled level for every 20 anions, and up to as many empty ones that are spread over fewer than ten atoms. The number of empty levels that are passed over is 2 in r²SCAN, 2 in HSE06, and in dielectric-dependent PBE0 2 at rest and 3 in the snapshot. So those four gaps may not all end on the same level. With 2 empty levels passed over in each, and the same filled ones, the gaps would be 4.01, 5.08, 5.92 and 5.69 eV. Our DFT code is version 0.2.0, and VASP is version 6.6.1, in our patched build r10. PET-MAD gives forces in two ways, as the gradient of its energy and by a quicker direct prediction, which needn't agree with it. This cell was quenched with the gradient, and the glasses in the method's own check against measurements with the direct forces. The optical permittivity is from r²SCAN in VASP.", "check_against_measurements": {"summary": "This method failed its check, against internal photoemission from one group on 12 channels and photoemission from seven groups on silicon. Between channels, a change in the insulator's conduction edge over the channel's valence edge was 0.68 eV off (root mean square), where 0.5 was allowed and predicting no change gives 0.70. A change of insulator was 0.69 eV off for electrons, against 0.64, and 0.87 for holes, against 0.92. Without silica, both were about twice as far off as predicting no change. Against internal photoemission, the conduction edges of insulators other than silica lay 0.5 eV too low on silicon, on average, and 0.5 eV too high on germanium. Barriers for holes were 0.7 eV too high on average, and Al₂O₃'s and HfO₂'s on silicon 0.9 to 2.3 eV too high. Nine of the alloy channels weren't compared, SiGe among them. The channel's gap, which the barrier for electrons subtracts, is unchecked, as are the density, the permittivity and the bonds.", "properties": {}}, "known_limit": "Where our DFT code holds a lanthanide's 4f shell in the core, it uses pslibrary's PAW files with an added f projector. That projector was set by agreement with VASP, so a repeat in VASP isn't wholly independent.", "caveats": ["The learned potential treated Sm as Y. DFT has Sm with its 4f shell in the core, so the edges leave out any 4f levels.", "By our own rule, a cell is partly crystallised if its cations' strongest Bragg peak is over half a perfect crystal's. Glassy ones have 0.15 to 0.4 of it, and some lie between.", "The hybrid's gaps of these glasses can miss those of real films by about 2 eV either way. Silica's is 9.9 eV against a measured 8.9 (Afanas'ev and Stesmans, 2000)."], "quench_ps": 14.1, "partly_crystallised": false, "density_g_cm3": 5.519, "optical_permittivity_zz": 3.879, "gap_ev": {"r2scan": 4.007, "hse06": 5.084, "dielectric_dependent_pbe0": 5.925, "dielectric_dependent_pbe0_with_vibrations": 5.859}, "cations": {"Nb": {"anions_around": 5.125, "median_bond_angstrom": 1.922}, "Sm": {"anions_around": 7.0, "median_bond_angstrom": 2.401}}, "largest_force_left_ev_angstrom": 0.041, "structure_from_learned_potential": {"lattice_angstrom": [[11.253, 0.0, 0.0], [0.0, 11.253, 0.0], [0.0, 0.0, 11.253]], "sites_fractional": [["Nb", 0.8337, 0.302, 0.1026], ["O", 0.3994, 0.0357, 0.7183], ["O", 0.4412, 0.7296, 0.1108], ["O", 0.9327, 0.4329, 0.1359], ["Nb", 0.4496, 0.6968, 0.7221], ["Sm", 0.5845, 0.6111, 0.4064], ["Sm", 0.3265, 0.4659, 0.5907], ["Sm", 0.314, 0.6006, 0.0103], ["O", 0.753, 0.0563, 0.2498], ["O", 0.3342, 0.2611, 0.5374], ["O", 0.3602, 0.5685, 0.7925], ["Sm", 0.6547, 0.8889, 0.3004], ["O", 0.5992, 0.3879, 0.4337], ["O", 0.43, 0.7773, 0.8812], ["O", 0.3348, 0.803, 0.6662], ["Sm", 0.2877, 0.2103, 0.7342], ["Sm", 0.632, 0.1908, 0.3355], ["O", 0.1487, 0.0736, 0.8114], ["Nb", 0.6057, 0.6162, 0.0926], ["O", 0.738, 0.5363, 0.055], ["O", 0.0832, 0.9122, 0.5979], ["O", 0.5229, 0.5183, 0.2275], ["O", 0.2071, 0.7693, 0.3902], ["O", 0.7932, 0.7451, 0.7777], ["O", 0.1835, 0.1419, 0.0731], ["Nb", 0.504, 0.8696, 0.0174], ["O", 0.7807, 0.3807, 0.6264], ["O", 0.9032, 0.0345, 0.819], ["Sm", 0.4682, 0.9137, 0.5287], ["Nb", 0.7616, 0.4014, 0.4628], ["Nb", 0.0738, 0.4294, 0.8414], ["O", 0.8403, 0.2272, 0.9553], ["O", 0.1466, 0.1436, 0.5959], ["O", 0.5772, 0.0253, 0.4196], ["Nb", 0.1544, 0.5734, 0.3643], ["Nb", 0.5197, 0.079, 0.8297], ["O", 0.8595, 0.8526, 0.5506], ["Nb", 0.4067, 0.3999, 0.2518], ["O", 0.1016, 0.43, 0.3174], ["O", 0.4936, 0.5093, 0.9934], ["Nb", 0.0496, 0.7041, 0.9178], ["O", 0.9254, 0.7224, 0.025], ["O", 0.8064, 0.2641, 0.395], ["O", 0.9164, 0.1336, 0.6135], ["O", 0.1337, 0.5427, 0.9628], ["Sm", 0.2596, 0.8951, 0.8277], ["Sm", 0.8691, 0.6186, 0.2054], ["O", 0.0443, 0.8421, 0.83], ["O", 0.1897, 0.3823, 0.7318], ["O", 0.5961, 0.5801, 0.7782], ["O", 0.9302, 0.969, 0.0619], ["O", 0.9275, 0.3756, 0.7919], ["Sm", 0.017, 0.8385, 0.4302], ["O", 0.5771, 0.8213, 0.6806], ["Sm", 0.8131, 0.8772, 0.9184], ["Nb", 0.3157, 0.7811, 0.2666], ["O", 0.4497, 0.2117, 0.8916], ["O", 0.3399, 0.4682, 0.386], ["O", 0.2066, 0.7585, 0.9638], ["O", 0.7854, 0.5321, 0.3611], ["O", 0.4624, 0.6121, 0.5705], ["O", 0.4559, 0.7868, 0.3567], ["O", 0.5208, 0.9551, 0.1588], ["O", 0.6493, 0.7634, 0.0083], ["O", 0.6895, 0.2924, 0.1701], ["Sm", 0.8035, 0.2213, 0.7527], ["O", 0.221, 0.2098, 0.3], ["Nb", 0.7374, 0.7695, 0.6157], ["Nb", 0.9097, 0.0062, 0.2248], ["Nb", 0.2402, 0.1536, 0.455], ["O", 0.6232, 0.9701, 0.9229], ["Nb", 0.5279, 0.4391, 0.8355], ["O", 0.3883, 0.988, 0.9629], ["O", 0.322, 0.0165, 0.4405], ["O", 0.6715, 0.6913, 0.2327], ["Sm", 0.3399, 0.0896, 0.1506], ["O", 0.9912, 0.5897, 0.8011], ["O", 0.3008, 0.4067, 0.1284], ["Sm", 0.7951, 0.5304, 0.7621], ["O", 0.0308, 0.0102, 0.3365], ["O", 0.9489, 0.19, 0.1636], ["O", 0.4413, 0.3607, 0.719], ["O", 0.1692, 0.5608, 0.5253], ["O", 0.0106, 0.6578, 0.3365], ["O", 0.6753, 0.3724, 0.8426], ["Nb", 0.0231, 0.0353, 0.6835], ["O", 0.6425, 0.7888, 0.4674], ["O", 0.6344, 0.1295, 0.7293], ["Sm", 0.0234, 0.1173, 0.9674], ["O", 0.8636, 0.8499, 0.2747], ["O", 0.0843, 0.3122, 0.957], ["O", 0.2517, 0.6289, 0.213], ["O", 0.7458, 0.6076, 0.5814], ["O", 0.2712, 0.9156, 0.1913], ["Sm", 0.1177, 0.3149, 0.1603], ["O", 0.4559, 0.24, 0.2512]]}, "structure_after_r2scan": {"lattice_angstrom": [[11.44, 0.107, 0.431], [0.107, 11.211, -0.164], [0.431, -0.164, 11.553]], "sites_fractional": [["Nb", 0.8217, 0.3217, 0.1021], ["O", 0.4096, 0.027, 0.7214], ["O", 0.447, 0.7231, 0.115], ["O", 0.9346, 0.4352, 0.1518], ["Nb", 0.4502, 0.6982, 0.7321], ["Sm", 0.5636, 0.5995, 0.394], ["Sm", 0.3284, 0.4717, 0.5917], ["Sm", 0.3162, 0.6003, 0.0107], ["O", 0.743, 0.0625, 0.2575], ["O", 0.3495, 0.2641, 0.5278], ["O", 0.3679, 0.5617, 0.7981], ["Sm", 0.6505, 0.8866, 0.3022], ["O", 0.5967, 0.4005, 0.4669], ["O", 0.4265, 0.7662, 0.8951], ["O", 0.3285, 0.8006, 0.6925], ["Sm", 0.3029, 0.2081, 0.7302], ["Sm", 0.6197, 0.2018, 0.3584], ["O", 0.1521, 0.0759, 0.8039], ["Nb", 0.6113, 0.6022, 0.0848], ["O", 0.7409, 0.5043, 0.0571], ["O", 0.0652, 0.9074, 0.5937], ["O", 0.5209, 0.5021, 0.21], ["O", 0.2042, 0.7734, 0.3865], ["O", 0.7923, 0.7506, 0.7585], ["O", 0.177, 0.1315, 0.0693], ["Nb", 0.5102, 0.8602, 0.0181], ["O", 0.7991, 0.3822, 0.6255], ["O", 0.9105, 0.0399, 0.8117], ["Sm", 0.4582, 0.9014, 0.5346], ["Nb", 0.7583, 0.4158, 0.4748], ["Nb", 0.0758, 0.4299, 0.8452], ["O", 0.8327, 0.2404, 0.9587], ["O", 0.1657, 0.1369, 0.5902], ["O", 0.573, 0.0238, 0.4347], ["Nb", 0.1554, 0.5838, 0.3722], ["Nb", 0.5231, 0.0656, 0.8297], ["O", 0.8379, 0.8611, 0.5363], ["Nb", 0.3927, 0.4043, 0.2451], ["O", 0.1245, 0.4353, 0.3203], ["O", 0.5032, 0.5096, 0.9819], ["Nb", 0.0502, 0.7027, 0.9293], ["O", 0.9146, 0.7201, 0.0259], ["O", 0.7979, 0.2756, 0.4019], ["O", 0.936, 0.1405, 0.6103], ["O", 0.1339, 0.5446, 0.9625], ["Sm", 0.2555, 0.9013, 0.8536], ["Sm", 0.8679, 0.6248, 0.2134], ["O", 0.0458, 0.8396, 0.8441], ["O", 0.1941, 0.3837, 0.7321], ["O", 0.5969, 0.5807, 0.7598], ["O", 0.9201, 0.9716, 0.0565], ["O", 0.9366, 0.3757, 0.7959], ["Sm", 0.006, 0.8535, 0.4175], ["O", 0.5724, 0.8173, 0.6856], ["Sm", 0.8198, 0.8769, 0.9064], ["Nb", 0.3219, 0.7812, 0.2649], ["O", 0.4515, 0.204, 0.8853], ["O", 0.3557, 0.487, 0.3878], ["O", 0.1955, 0.7614, 0.9839], ["O", 0.7663, 0.5344, 0.3584], ["O", 0.4564, 0.6257, 0.5763], ["O", 0.4528, 0.786, 0.3537], ["O", 0.5259, 0.9462, 0.1551], ["O", 0.6491, 0.7415, 0.9948], ["O", 0.6888, 0.2925, 0.1857], ["Sm", 0.8062, 0.2229, 0.7538], ["O", 0.2171, 0.2058, 0.3024], ["Nb", 0.7316, 0.7645, 0.6055], ["Nb", 0.8976, 0.0157, 0.2155], ["Nb", 0.2557, 0.1593, 0.4493], ["O", 0.6249, 0.9566, 0.9192], ["Nb", 0.5295, 0.4428, 0.8218], ["O", 0.4001, 0.984, 0.9681], ["O", 0.3311, 0.018, 0.4249], ["O", 0.6646, 0.6837, 0.2195], ["Sm", 0.337, 0.0939, 0.1471], ["O", 0.9993, 0.5916, 0.8103], ["O", 0.2992, 0.3959, 0.1222], ["Sm", 0.8067, 0.5368, 0.7576], ["O", 0.0156, 0.0206, 0.315], ["O", 0.9308, 0.1956, 0.1556], ["O", 0.4488, 0.3567, 0.7141], ["O", 0.1664, 0.5656, 0.527], ["O", 0.0085, 0.6576, 0.3441], ["O", 0.6751, 0.3773, 0.8315], ["Nb", 0.0346, 0.0424, 0.6784], ["O", 0.6323, 0.7748, 0.4688], ["O", 0.6446, 0.1128, 0.7347], ["Sm", 0.0161, 0.1236, 0.9631], ["O", 0.8584, 0.8532, 0.2664], ["O", 0.0841, 0.3173, 0.9598], ["O", 0.2635, 0.624, 0.2201], ["O", 0.7693, 0.6036, 0.574], ["O", 0.2778, 0.9105, 0.1883], ["Sm", 0.1053, 0.3112, 0.166], ["O", 0.449, 0.2495, 0.2606]]}, "run_times": ["r²SCAN and HSE06 on the channel's crystal in our DFT code (8 atoms): 44 s on 16 vCPUs (Intel Xeon).", "melt and quench of the insulator on the channel with PET-MAD, 10 runs (224 atoms): 546 to 1,576 s each on 16 vCPUs (AMD EPYC, Intel Xeon).", "r²SCAN relaxation of the stack in our DFT code, 10 runs (224 atoms): 318 to 678 s each on 16 vCPUs (AMD EPYC, Intel Xeon).", "melt, quench and vibrations of the glass with PET-MAD, on its energy's gradient, 6 runs (96 atoms): 2,346 to 3,596 s each on 4 vCPUs (AMD EPYC).", "r²SCAN relaxation of the glass in our DFT code, 6 runs (96 atoms): 144 to 917 s each on 16 vCPUs (AMD EPYC, Intel Xeon).", "levels of the glass in our DFT code, once with HSE06 and twice with dielectric-dependent PBE0, 6 runs (96 atoms): 215 to 375 s each on 16 vCPUs (AMD EPYC)."]}